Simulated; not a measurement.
{"formula": "BaAgAlF6", "space_group": "P312", "property": "large polarons", "method": {"name": "r²SCAN, by Fröhlich's model and Feynman's solution of it, from the band masses, the Born charges and the vibrations at Γ", "program": "dft", "known_error": "In our tests on six simple semiconductors and halides, the electrons' coupling lay within 20% of the value that follows from measurements in five (listed by Devreese, arXiv:cond-mat/0004497) and was half of it in CuCl (whose measured phonon we took from memory), and holes, edges of d or f bands and compounds of Pb, Bi or Po weren't tested."}, "notes": ["Masses are in electron masses, at the polar phonons' energy from each band edge, and α is the Fröhlich coupling. The model leaves out short-range forces, which can trap a carrier whatever its α.", "The remaining notes are on the crystal's structure and ground state.", "r²SCAN puts Cu's and Ag's filled d levels too high, so such a compound's gap is typically 1 to 2 eV too narrow, and can close."], "caution": "Some of these results are doubtful; see the notes after them.", "structure": {"cell": {"a": 5.731, "c": 5.139}, "sites": [["Ag", "1a", 0, 0, 0], ["Ba", "1d", "1/3", "2/3", 0.5], ["Al", "1e", "2/3", "1/3", 0], ["F", "6l", 0.4097, 0.0717, 0.7964]], "relaxed_in": "r²SCAN", "starting_structure": "a calculated one from the Alexandria database"}, "values": {"electron_frohlich_coupling": null, "electron_polaron_binding_meV": null, "electron_polaron_mass_m_e": null, "hole_frohlich_coupling": null, "hole_polaron_binding_meV": null, "hole_polaron_mass_m_e": null, "mean_longitudinal_polar_phonon_meV": null}, "ground_state": {"method": "r²SCAN", "program": "dft", "energy_above_hull_meV_per_atom": 62, "magnetic_order": "none"}, "notes_on_the_results": {"notes": ["A vibration at Γ is imaginary, at 53i cm⁻¹, so the crystal would distort. That vibration's kinetic energy is 67% F and 24% Ag.", "ε∞ is 2.17. What follows is for the undistorted crystal, and leaves out any vibration that stays imaginary with the long wave's own field. By the others, 1/ε∞ − 1/ε₀, as a mean over directions, is 0.309. The longitudinal polar modes that screen most lie between 13 and 79 meV. One mean stands for them only roughly. Of all this, only ε∞ counts as a value.", "Electrons, at Γ: the conductivity mass is 0.62, and α uses ⟨√m⟩² = 0.62. Summed over the polar modes, α is 4.89, and with a mean phonon of 38 meV the length √(ħ/2mω) is 12.7 Å. The polaron is bound by 199 meV, and its mass is 2.3. None of these numbers for the electrons counts as a value, since the crystal would distort.", "Holes, at A: the conductivity mass is 16, and α uses ⟨√m⟩² = 16, over 2 bands. Summed over the polar modes, α is 24.82, and with a mean phonon of 38 meV the length √(ħ/2mω) is 2.5 Å. The polaron is bound by 2570 meV, and its mass is 200000. With the band's anisotropy, the coupling is taken to add to the polaron's mass as α = 28.46 would in a round band. The bands' mixing, which is left out, would make the polaron heavier. By direction and band, the masses run from about 5.0 to 46 or more, so one mass stands for them only roughly. The polaron's binding and mass are unsure, since so strongly coupled a carrier may well trap itself and hop, which a large polaron's model doesn't describe. None of these numbers for the holes counts as a value, since the crystal would distort."]}, "run_times": {"this_property": ["r²SCAN DFPT Γ-point phonons, permittivity and Born charges with their ground state (9 atoms, 80 k-points, further k-points of its own for the field's response): 26 s on 16 vCPUs (AMD EPYC).", "r²SCAN single point with band energies, 2 runs (9 atoms, 80 k-points, bands at 56 k-points): 10 to 16 s each on 4 vCPUs (AMD EPYC).", "Together these used 8.7 vCPU-minutes."]}}